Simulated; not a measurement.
{"formula": "Tl2TiCl2F4", "space_group": "C2/m", "property": "band gap", "method": {"name": "HSE06, without phonons or spin–orbit coupling, but for the values that name the coupling", "program": "dft", "known_error": "We have no test on such crystals, and in our tests on other compounds of early transition metals HSE06 was usually wider than the measured gap, mostly an edge of absorption, by 0.4 to 1.0 eV."}, "notes": ["The change that spin–orbit coupling makes to the gap is from HSE06 made self-consistent with it.", "In our tests on five halides of Tl or Pb, HSE06's gap with the coupling was 0.4 to 1.0 eV narrower than the measured one.", "Coordinates of k are in the reciprocal axes of the conventional cell."], "structure": {"cell": {"a": 11.573, "b": 6.155, "c": 5.175, "beta": 94.12}, "sites": [["Tl", "4i", 0.3567, 0, 0.3372], ["Ti", "2a", 0, 0, 0], ["Cl", "4i", 0.1865, 0, 0.8182], ["F", "8j", 0.0519, 0.2158, 0.2291]], "relaxed_in": "r²SCAN", "starting_structure": "a calculated one from the Alexandria database"}, "values": {"band_gap_eV": 3.77, "gap_type": "indirect", "valence_top_at": "zone-boundary point k = (0.5, 0.5, −0.5)", "conduction_bottom_at": "Γ", "least_direct_gap_eV": 3.84, "least_direct_gap_at": "zone-boundary point k = (0.5, 0.5, −0.5)", "band_gap_with_spin_orbit_eV": 3.75, "least_direct_gap_with_spin_orbit_eV": 3.82}, "ground_state": {"method": "r²SCAN", "program": "dft", "energy_above_hull_meV_per_atom": 29, "band_gap_eV": 2.89, "band_gap_with_spin_orbit_eV": 2.87, "magnetic_order": "none"}, "run_times": {"this_property": ["HSE06 single point with band energies, 2 runs (9 atoms): 8 s (30 k-points, bands at 1 k-point) and 9 s (48 k-points, bands at 5 k-points) on 16 vCPUs (Intel Xeon).", "HSE06+SOC single point with band energies (9 atoms, 30 k-points, bands at 1 k-point): 46 s on 16 vCPUs (Intel Xeon).", "Together these used 17 vCPU-minutes."]}}